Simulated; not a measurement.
{"formula": "ZrGeTe", "space_group": "P4/nmm", "property": "Seebeck coefficient against doping and temperature", "of": {"carriers": "holes"}, "method": {"name": "Boltzmann equation at a constant relaxation time, on HSE06's bands with spin–orbit coupling, as our own script fitted them to its levels and r²SCAN's", "program": "The DFT code and BoltzTraP2 26.3.1", "known_error": "In our tests on five undoped semimetals at 300 K, it had the wrong sign in two, and missed the measured coefficients by 8 to 79 μV/K, while it gave another, Fe₂VAl, a false gap of about 1 eV. In later tests with the DFT code on ScAs and WSi₂, whose bands overlap by over 1 eV, it had the right signs, and missed their small coefficients by up to 7 μV/K. Our only test on a doped crystal whose bands overlap by over 0.1 eV in r²SCAN was Cu₃SbSe₄, which is really a semiconductor, and there it missed measured coefficients by up to 370 μV/K. Our checks add no k-points between the lines that a note describes, so a value can occasionally be off by several times what they show, above all where many bands cross near an edge, as in a supercell."}, "notes": ["Each mass is that of one parabolic band with as many holes and the same conductivity or Seebeck coefficient. Those are of the holes alone, and count the undoped crystal's own among them.", "The values without an axis are for grains of all orientations side by side.", "While one sign of carrier conducts, the coefficient depends on how the relaxation time changes with energy, and not on its length. The second set of values has scattering in proportion to the density of states, which in doped crystals missed measurements by more, nearly always falling short, and sometimes had the wrong sign. Among undoped semimetals it had the measured sign in CoSi, NbP, NbAs, TaAs and ScAs, but on r²SCAN's bands not in Fe₂VAl.", "Doping only moves the Fermi level in the static crystal's bands, which is crude at 10²¹ per cm³. Phonon drag and polarons are left out, and whether the crystal can be so doped or so heated isn't calculated."], "caution": "Some of these results are doubtful; see the notes after them.", "values": {"net_doping_per_cm3": [1e+18, 1e+19, 1e+20, 1e+21], "seebeck_coefficient_microvolt_per_K": {"300 K": [1, 1, 1, -6], "600 K": [0, 0, 0, -2], "900 K": [2, 2, 2, 6]}, "seebeck_coefficient_with_scattering_by_density_of_states_microvolt_per_K": {"300 K": [9, 9, 9, 2], "600 K": [14, 14, 14, 9], "900 K": [18, 18, 18, 13]}, "seebeck_coefficient_by_axis_microvolt_per_K": {"a": {"300 K": [2, 2, 1, -6], "600 K": [1, 1, 1, -1], "900 K": [3, 3, 3, 6]}, "c": {"300 K": [-13, -13, -13, -15], "600 K": [-24, -24, -24, -13], "900 K": [-29, -29, -28, -12]}}, "conductivity_over_relaxation_time_1e18_per_ohm_m_s": {"300 K": [260, 260, 260, 250], "600 K": [260, 260, 260, 250], "900 K": [260, 260, 260, 260]}, "conductivity_over_relaxation_time_by_axis_1e18_per_ohm_m_s": {"a": {"300 K": [380, 380, 380, 360], "600 K": [370, 370, 370, 360], "900 K": [370, 370, 370, 370]}, "c": {"300 K": [30, 30, 30, 23], "600 K": [30, 30, 30, 24], "900 K": [30, 30, 30, 26]}}, "undoped_seebeck_coefficient_microvolt_per_K": {"300 K": 1, "600 K": 0, "900 K": 2}, "undoped_seebeck_coefficient_with_scattering_by_density_of_states_microvolt_per_K": {"300 K": 9, "600 K": 14, "900 K": 18}, "undoped_seebeck_coefficient_by_axis_microvolt_per_K": {"a": {"300 K": 2, "600 K": 1, "900 K": 3}, "c": {"300 K": -13, "600 K": -24, "900 K": -29}}, "undoped_conductivity_over_relaxation_time_1e18_per_ohm_m_s": {"300 K": 260, "600 K": 260, "900 K": 260}, "undoped_conductivity_over_relaxation_time_by_axis_1e18_per_ohm_m_s": {"a": {"300 K": 380, "600 K": 370, "900 K": 370}, "c": {"300 K": 30, "600 K": 30, "900 K": 30}}, "undoped_carriers_of_each_sign_per_cm3": {"300 K": 7.5e+20, "600 K": 7.8e+20, "900 K": 8.3e+20}, "fermi_level_below_the_valence_band_top_eV": {"300 K": [0.39, 0.39, 0.4, 0.53], "600 K": [0.39, 0.39, 0.4, 0.53], "900 K": [0.4, 0.4, 0.41, 0.53]}, "conductivity_mass_in_electron_masses": {"300 K": [0.15, 0.15, 0.15, 0.18], "600 K": [0.15, 0.15, 0.16, 0.19], "900 K": [0.16, 0.16, 0.16, 0.19]}, "seebeck_mass_in_electron_masses": {"300 K": [0.5, 0.5, 0.49, 0.51], "600 K": [0.51, 0.51, 0.51, 0.59], "900 K": [0.54, 0.54, 0.54, 0.62]}, "highest_power_factor_over_relaxation_time_1e10_W_per_m_K2_s": {"300 K": null, "600 K": null, "900 K": 0.83}, "doping_at_that_power_factor_per_cm3": {"300 K": null, "600 K": null, "900 K": 1e+21}, "seebeck_coefficient_at_that_power_factor_microvolt_per_K": {"300 K": null, "600 K": null, "900 K": 6}, "overlap_of_these_bands_eV": 0.68}, "structure": {"origin_choice": 2, "cell": {"a": 3.764, "c": 10.11}, "sites": [["Zr", "2c", 0.25, 0.25, 0.2137], ["Ge", "2a", 0.75, 0.25, 0], ["Te", "2c", 0.25, 0.25, 0.6562]], "relaxed_in": "r²SCAN", "starting_structure": "a measured one from the Crystallography Open Database"}, "ground_state": {"method": "r²SCAN", "program": "dft", "energy_above_hull_meV_per_atom": 0, "magnetic_order": "none"}, "notes_on_the_results": {"notes": ["The bands are r²SCAN's, corrected by a fit to HSE06's own levels at 46 k-points. Near the edges the fit misses a point that is left out of it by about 6 meV, on average.", "The bands have an overlap of 0.68 eV, against an overlap of 0.61 eV in r²SCAN with spin–orbit coupling. A narrow gap or an overlap can change much with the method, and these results with it.", "Within 0.3 eV of their top, the valence bands have maxima at a point near k = (0.18, 0.17, 0.47) (4 valleys) and at a point near k = (0.19, 0.18, 0.03) (4 valleys). Here k is in the reciprocal axes of the conventional cell. Valleys with a barrier of under 15 meV between them count as one. Where two bands cross, the interpolation can make the crossing look like a valley.", "The sums count the calculated bands' states within 1.2 eV of the band edges, with BoltzTraP2's limit on the Fermi function's argument (fd._FD_XMAX) set to 60. For the second set, our script finds the mean squared velocity at each energy in bins of 0.005 meV, on up to eight randomly shifted k-meshes.", "BoltzTraP2 interpolated the bands from 1,945 k-points that symmetry leaves distinct, and misses further points near the edges by about 3 meV. The crystal's lattice planes lie up to 10.1 Å apart, so each k-point near a band edge was put on a line of 16 across the zone, at right angles to those planes. As a check, the sums were repeated with lines of half as many, and with a Fourier series that is smoother from one line to the next, and on a coarser mesh of the interpolated bands, each time with other random shifts. That changes the given tables of Seebeck coefficients and conductivities by 4% or less, with a coefficient's size taken as at least 86 μV/K and at most 500. Any that it changes by over 5%, or doesn't give, is null, as is an axis's coefficient wherever its conductivity is. So is any mass or power factor that rests on one, or itself changes by over 10%, or whose best doping isn't settled.", "If the real crystal has a gap, even HSE06 may leave it too narrow or closed, since the structure was relaxed without one, which can move the bonds that set it.", "The undoped crystal's own electrons and holes change the coefficient by 10 μV/K or more up to 10²¹ per cm³ at 300 K, up to 10²¹ at 600 K and up to 10²¹ at 900 K, and the second set's often at heavier doping and lower temperature too. Those values, of which some even have their sign reversed, hang on the overlap, and on giving electrons and holes the same relaxation time.", "The undoped values hang on the overlap, and the coefficient above all on the assumption that electrons and holes have the same relaxation time.", "The highest power factor is sought among the dopings of 10¹⁷ to 10²¹ per cm³ that give the coefficient the carriers' own sign, and leave the Fermi level within 0.5 eV of the overlap. At 900 K it is still rising at one of those limits. At 900 K its coefficient is under 100 μV/K in size, so the carriers' own conduction of heat would leave a poor thermoelectric.", "The remaining notes are on the crystal's structure and ground state.", "The crystal's relaxation moved far from the starting structure.", "Its volume ends 11% larger and its cell's c ends 18% longer than in the measured structure from which it began, which is beyond the usual error."]}, "run_times": {"this_property": ["r²SCAN+SOC single point with band energies, 18 runs (6 atoms, 384 k-points): from 8 s (bands at 11 k-points) to 24 s (bands at 131 k-points) on 16 vCPUs, summing to 5.1 min.", "Gaussian-process model of a hybrid's correction to the bands, 3 runs: 2 to 3 s each on 4 vCPUs (Intel Xeon), summing to 7 s.", "HSE06+SOC single point with band energies, 2 runs (6 atoms, 36 k-points, light settings): 5.3 min (bands at 16 k-points) and 8.2 min (bands at 20 k-points) on 16 vCPUs (AMD EPYC).", "BoltzTraP2, band interpolation and Boltzmann transport, 4 runs (6 atoms, 7 bands): from 48 s to 2.5 min (both of those: 1,945 irreducible k-points) on 4 vCPUs (AMD EPYC), summing to 6.1 min.", "BoltzTraP2, band interpolation and search for valleys (6 atoms, 7 bands, 659 irreducible k-points): 30 s on 4 vCPUs (AMD EPYC).", "Together these used 5.4 vCPU-hours."]}}